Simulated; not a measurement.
{"material": "amorphous SiO₂/largely crystalline HfO₂ with an oxide layer of La", "family": "dipole layers between amorphous silica and largely crystalline hafnia", "design": {"dopant": "La", "codopant": null, "share": 50}, "added_cations_1e14_per_cm2": {"La": 7.26}, "method": "Learned potentials made this structure. NEP89 quenched the two films, and PET-MAD relaxed them, and then, with every mass set to 25 u, melted the middle of the stack at 5000 K, held it at 3200 K for 4.5 ps, cooled it to 1400 K in 9 ps and then to 100 K, and relaxed it. r²SCAN at 500 eV (PAW, Γ point, dipole correction) then relaxed it for up to 12 steps, towards 0.12 eV/Å. Atoms tagged 0 stayed where the potentials put them, and those tagged 2 moved as one body. The undoped stacks' and crystalline oxides' values were calculated beforehand in the DFT code, with the same PAW files. A threshold shift is the vacuum step of a blank, which is the same stack with a layer of HfO₂, less this stack's.", "check_against_measurements": "This method missed its check: for six elements, differences between mean shifts were 0.32 V off, where 0.25 was allowed and predicting no change gives 0.44. That supports a large change's direction, and not its size. The other quantities are unchecked.", "limits": "There is no silicon channel, gate metal or fixed charge, and the layer was put at the interface by hand. The potentials have no explicit long-range electrostatics. PET-MAD's energies favour large dipoles more than r²SCAN's do, so it probably exaggerates differences between layers. The slab's free faces can set its gap. The melt's height is fixed by an assumed volume for each oxide, which the added thickness mostly repeats.", "note": "This is one small glass. Its step scatters from glass to glass by 0.6 to 1.2 V, depending on the layer, so only the mean of many is a prediction. A state's shares are as the DFT code divides it among the atoms, and another division would give other shares.", "zero_of_the_shifts": "The blank only adds HfO₂ to HfO₂, which should shift nothing, yet its vacuum step lies 0.26 ± 0.05 V from that of the stack with no layer, for an unknown cause. So the zero of these shifts is unsure by about that much, and those from the blank were mostly more negative than the measured ones.", "threshold_shift_of_all_cells_V": {"mean": -0.573, "standard_error": 0.06, "cells": 127, "mean_from_the_stack_with_no_layer": -0.309}, "r2SCAN": {"vacuum_step_hafnia_less_silica_eV": -0.134, "slab_gap_eV": 3.429, "highest_filled_state_shares": {"O": 0.96, "Si": 0.0, "Hf": 0.04, "La": 0.0}, "lowest_empty_state_shares": {"O": 0.52, "Si": 0.1, "Hf": 0.02, "La": 0.36}, "threshold_shift_V": -1.436, "largest_force_left_eV_per_angstrom": 0.208, "dopants": {"La": {"effective_coordination_number": 4.69, "oxygen_bond_angstrom": 2.372, "share_of_its_oxygens_on_Si": 0.57, "share_of_its_oxygens_on_Hf": 0.57}}, "Si_O_Si_bridges": 40, "oxygens_on_one_Si": 16, "O_O_bonds": 0}, "structure_from_the_learned_potentials": {"cell_angstrom": [10.5, 10.5, 29.0], "elements": "O Si Si O O Si Si O O Si O O O O O O Si Si O O O O O Si O O O O O Si O O Si Si Si O O O O O Si O Si O O Si O Si O O O O O O Si Si Si O Si O Si O O O O O Si Si Si O O O O O O O Hf O O Hf Hf O Hf O Hf O O Hf O O O Hf O O Hf O Hf O O Hf O O O O Hf O O O Hf Hf O O O Hf O Hf O Hf O O O Hf O Hf O Hf O O O Hf O O Hf O O Hf O Hf O O O Hf O O O La O O La O La O O La O La La La O O O O O La", "tags": "01110110100100100000110011110000010110001101001101000110001101001101100012212112121121211212222111121122221221122221211121122112121112212211212211111111111111111111", "positions_angstrom": [[3.617, 1.126, 7.184], [0.124, 0.959, 11.388], [8.274, 8.714, 17.675], [7.926, 0.612, 10.096], [2.63, 7.328, 5.358], [9.605, 1.542, 13.87], [3.144, 1.232, 11.213], [6.095, 4.151, 5.595], [1.255, 4.86, 12.866], [1.507, 3.139, 5.98], [9.418, 0.23, 5.812], [1.763, 8.278, 9.76], [2.141, 4.634, 5.741], [0.182, 6.115, 5.803], [6.001, 2.974, 10.007], [10.441, 2.784, 5.648], [6.279, 2.517, 5.785], [1.749, 6.162, 6.134], [7.219, 9.412, 6.663], [8.988, 1.961, 7.734], [3.958, 2.531, 11.724], [5.461, 1.255, 18.021], [2.459, 2.173, 5.084], [8.832, 9.543, 6.764], [4.958, 7.459, 11.12], [1.618, 1.496, 11.741], [7.064, 6.589, 9.917], [1.172, 7.527, 12.396], [9.32, 8.074, 6.368], [2.61, 7.685, 8.453], [4.846, 8.746, 6.124], [6.202, 2.205, 7.384], [6.778, 5.261, 6.585], [1.806, 6.288, 13.336], [9.443, 6.507, 6.739], [10.373, 1.46, 9.84], [9.778, 2.115, 12.299], [1.699, 2.822, 7.575], [9.465, 6.393, 8.371], [7.808, 2.2, 5.333], [0.79, 7.408, 10.781], [3.478, 6.561, 13.108], [3.26, 8.761, 5.901], [9.58, 7.541, 10.657], [5.09, 1.649, 5.068], [9.194, 1.832, 6.11], [2.925, 1.5, 9.612], [4.849, 6.233, 12.24], [9.324, 9.931, 8.263], [8.996, 4.961, 10.734], [3.969, 6.852, 8.767], [2.619, 8.9, 7.379], [6.53, 4.688, 8.085], [10.216, 9.98, 11.693], [5.313, 3.355, 11.438], [3.077, 2.262, 8.211], [6.088, 8.315, 7.031], [6.265, 6.781, 6.54], [8.725, 6.302, 9.86], [8.796, 2.692, 14.691], [3.602, 1.123, 5.553], [4.747, 4.898, 11.323], [8.343, 5.433, 6.24], [1.749, 6.509, 7.741], [7.011, 7.779, 18.047], [1.162, 5.923, 10.315], [5.746, 3.326, 8.462], [9.054, 0.883, 8.991], [5.457, 7.163, 9.603], [5.972, 8.356, 8.663], [3.092, 10.142, 5.051], [4.138, 3.494, 8.311], [1.357, 9.438, 20.2], [0.283, 7.973, 21.926], [0.332, 9.725, 23.881], [0.616, 4.486, 18.583], [1.698, 9.723, 22.406], [4.203, 3.497, 19.488], [6.298, 9.021, 13.454], [6.946, 2.716, 22.424], [5.872, 8.014, 19.783], [5.535, 0.971, 21.936], [2.476, 4.464, 19.641], [1.511, 2.897, 20.334], [9.538, 4.467, 23.516], [7.189, 5.043, 15.267], [8.39, 9.72, 23.946], [6.025, 4.606, 19.648], [9.67, 6.253, 20.188], [8.058, 4.466, 22.137], [2.731, 1.409, 17.942], [6.946, 6.217, 22.424], [3.133, 9.721, 23.94], [8.392, 6.22, 23.946], [1.697, 2.722, 22.403], [4.356, 7.175, 16.019], [4.135, 10.364, 17.26], [1.52, 7.221, 17.689], [8.577, 0.276, 13.76], [6.95, 9.718, 22.42], [6.8, 9.78, 20.197], [6.173, 6.197, 13.126], [5.576, 2.716, 23.896], [5.531, 4.466, 21.938], [1.696, 6.223, 22.406], [2.812, 7.973, 22.122], [9.573, 5.272, 16.467], [8.061, 7.968, 22.132], [9.536, 7.969, 23.516], [9.688, 4.302, 19.983], [0.42, 0.362, 17.008], [5.532, 7.962, 21.937], [8.391, 2.716, 23.949], [9.538, 0.97, 23.515], [5.577, 6.215, 23.897], [0.48, 7.641, 19.749], [0.281, 4.472, 21.924], [1.788, 1.451, 15.956], [1.439, 6.537, 14.922], [8.032, 4.598, 18.847], [0.334, 2.722, 23.881], [7.939, 4.135, 16.88], [2.67, 9.903, 15.822], [4.279, 4.47, 23.518], [5.576, 9.719, 23.887], [4.323, 2.908, 17.5], [6.385, 3.138, 12.591], [2.815, 0.971, 22.12], [5.878, 4.2, 17.563], [4.28, 7.969, 23.518], [1.942, 6.292, 20.276], [1.296, 3.351, 15.943], [7.408, 1.27, 19.212], [2.811, 4.475, 22.122], [0.332, 6.22, 23.882], [3.542, 6.919, 17.725], [0.286, 0.976, 21.924], [4.281, 0.969, 23.516], [9.183, 2.165, 19.681], [4.262, 8.762, 18.522], [8.063, 0.969, 22.129], [0.99, 5.136, 16.596], [3.134, 2.722, 23.933], [3.134, 6.223, 23.937], [7.97, 10.277, 17.888], [6.502, 7.269, 15.325], [6.827, 6.333, 20.383], [6.685, 2.792, 20.3], [0.699, 3.942, 10.853], [2.981, 4.846, 17.584], [7.942, 9.539, 11.769], [3.883, 1.883, 15.799], [7.807, 2.214, 17.32], [0.483, 8.792, 16.067], [8.473, 8.64, 16.033], [0.684, 0.924, 19.328], [7.311, 0.6, 15.711], [4.143, 9.31, 13.767], [0.544, 1.026, 14.383], [4.62, 6.245, 19.267], [3.755, 10.404, 11.806], [9.739, 8.435, 18.3], [5.416, 9.807, 15.872], [8.003, 4.458, 13.2]]}, "structure_after_r2SCAN": {"cell_angstrom": [10.5, 10.5, 29.0], "elements": "O Si Si O O Si Si O O Si O O O O O O Si Si O O O O O Si O O O O O Si O O Si Si Si O O O O O Si O Si O O Si O Si O O O O O O Si Si Si O Si O Si O O O O O Si Si Si O O O O O O O Hf O O Hf Hf O Hf O Hf O O Hf O O O Hf O O Hf O Hf O O Hf O O O O Hf O O O Hf Hf O O O Hf O Hf O Hf O O O Hf O Hf O Hf O O O Hf O O Hf O O Hf O Hf O O O Hf O O O La O O La O La O O La O La La La O O O O O La", "tags": "01110110100100100000110011110000010110001101001101000110001101001101100012212112121121211212222111121122221221122221211121122112121112212211212211111111111111111111", "positions_angstrom": [[3.617, 1.126, 7.184], [0.224, 0.846, 11.265], [8.292, 9.252, 17.544], [7.969, 0.765, 10.062], [2.63, 7.328, 5.358], [9.676, 1.704, 13.676], [3.258, 1.276, 11.163], [6.095, 4.151, 5.595], [1.417, 5.02, 12.926], [1.507, 3.139, 5.98], [9.418, 0.23, 5.812], [1.74, 8.294, 9.727], [2.141, 4.634, 5.741], [0.182, 6.115, 5.803], [5.924, 3.028, 10.036], [10.441, 2.784, 5.648], [6.279, 2.517, 5.785], [1.749, 6.162, 6.134], [7.219, 9.412, 6.663], [8.988, 1.961, 7.734], [3.671, 2.818, 11.548], [5.509, 1.873, 17.808], [2.459, 2.173, 5.084], [8.832, 9.543, 6.764], [4.989, 7.617, 11.062], [1.747, 1.133, 11.734], [7.06, 6.552, 9.896], [1.172, 7.633, 12.32], [9.32, 8.074, 6.368], [2.61, 7.685, 8.453], [4.846, 8.746, 6.124], [6.202, 2.205, 7.384], [6.778, 5.261, 6.585], [1.883, 6.505, 13.308], [9.443, 6.507, 6.739], [10.529, 1.351, 9.724], [9.979, 2.123, 12.097], [1.699, 2.822, 7.575], [9.465, 6.393, 8.371], [7.808, 2.2, 5.333], [0.747, 7.442, 10.74], [3.526, 6.771, 13.064], [3.26, 8.761, 5.901], [9.552, 7.533, 10.632], [5.09, 1.649, 5.068], [9.194, 1.832, 6.11], [2.954, 1.452, 9.573], [4.87, 6.424, 12.197], [9.324, 9.931, 8.263], [9.027, 4.953, 10.734], [3.969, 6.852, 8.767], [2.619, 8.9, 7.379], [6.53, 4.688, 8.085], [10.133, 9.935, 11.605], [5.152, 3.49, 11.411], [3.077, 2.262, 8.211], [6.088, 8.315, 7.031], [6.265, 6.781, 6.54], [8.733, 6.278, 9.857], [8.883, 2.923, 14.376], [3.602, 1.123, 5.553], [4.753, 5.083, 11.266], [8.343, 5.433, 6.24], [1.749, 6.509, 7.741], [7.024, 8.322, 17.907], [1.134, 5.944, 10.308], [5.746, 3.326, 8.462], [9.12, 0.897, 8.973], [5.47, 7.16, 9.589], [5.972, 8.356, 8.663], [3.092, 10.142, 5.051], [4.138, 3.494, 8.311], [1.387, 10.005, 20.04], [0.299, 8.546, 21.762], [0.348, 10.297, 23.717], [0.611, 5.052, 18.478], [1.714, 10.296, 22.242], [4.218, 4.086, 19.286], [6.351, 9.105, 13.507], [6.962, 3.289, 22.26], [5.854, 8.571, 19.618], [5.551, 1.544, 21.772], [2.485, 5.037, 19.477], [1.572, 3.454, 20.178], [9.554, 5.04, 23.352], [7.314, 5.289, 15.065], [8.406, 10.293, 23.782], [6.024, 5.17, 19.506], [9.697, 6.839, 20.048], [8.074, 5.039, 21.974], [2.773, 1.964, 17.778], [6.962, 6.79, 22.26], [3.149, 10.294, 23.776], [8.408, 6.793, 23.782], [1.713, 3.295, 22.239], [4.474, 7.737, 15.78], [4.142, 10.955, 17.169], [1.566, 7.801, 17.548], [8.6, 0.486, 13.634], [6.966, 10.291, 22.256], [6.799, 10.342, 20.025], [6.212, 6.371, 13.038], [5.592, 3.289, 23.733], [5.547, 5.038, 21.774], [1.712, 6.796, 22.242], [2.828, 8.546, 21.958], [9.518, 5.962, 16.423], [8.077, 8.541, 21.969], [9.552, 8.542, 23.352], [9.668, 4.905, 19.888], [0.463, 0.874, 16.932], [5.548, 8.534, 21.773], [8.407, 3.289, 23.786], [9.555, 1.542, 23.351], [5.593, 6.787, 23.733], [0.527, 8.214, 19.585], [0.297, 5.044, 21.76], [1.771, 2.003, 15.83], [1.518, 6.897, 14.85], [8.018, 5.167, 18.769], [0.35, 3.295, 23.718], [7.973, 4.655, 16.821], [2.712, 10.422, 15.742], [4.296, 5.043, 23.354], [5.592, 10.291, 23.723], [4.34, 3.528, 17.296], [6.128, 3.187, 12.622], [2.831, 1.543, 21.956], [5.924, 4.798, 17.369], [4.296, 8.542, 23.354], [1.97, 6.856, 20.13], [1.015, 3.806, 15.881], [7.404, 1.815, 19.077], [2.827, 5.048, 21.958], [0.348, 6.793, 23.718], [3.575, 7.47, 17.474], [0.302, 1.549, 21.76], [4.297, 1.542, 23.353], [9.181, 2.728, 19.534], [4.284, 9.307, 18.317], [8.079, 1.541, 21.966], [0.921, 5.633, 16.494], [3.15, 3.294, 23.769], [3.15, 6.796, 23.773], [7.977, 10.818, 17.746], [6.713, 7.539, 15.233], [6.802, 6.904, 20.229], [6.676, 3.348, 20.135], [0.944, 3.967, 11.008], [2.97, 5.389, 17.368], [7.805, 9.7, 11.739], [3.762, 2.616, 15.608], [7.902, 2.747, 17.157], [0.494, 9.366, 15.953], [8.502, 9.143, 15.911], [0.693, 1.508, 19.214], [7.348, 1.112, 15.58], [4.177, 9.591, 13.864], [0.583, 1.233, 14.312], [4.635, 6.808, 19.02], [4.22, 10.697, 11.772], [9.752, 8.998, 18.181], [5.367, 10.517, 15.682], [7.858, 4.561, 12.972]]}, "run_times": ["melt and quench of 2 cells with the learned potential PET-MAD, 64 runs (164 atoms): 2,375 to 5,383 s each on 4 vCPUs (AMD EPYC, Intel Xeon).", "r²SCAN relaxation, 128 runs (164 atoms): 133 to 978 s each on 16 vCPUs (AMD EPYC, Intel Xeon).", "HSE06 single point, 4 runs (164 atoms): 462 to 799 s each on 16 vCPUs (AMD EPYC, Intel Xeon)."]}